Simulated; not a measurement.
{"formula": "HgZnSe2", "space_group": "Pmn2_1", "property": "infrared spectrum", "method": {"name": "r²SCAN+rVV10, from the harmonic vibrations at Γ and the Born charges, with the response to a field in r²SCAN", "program": "dft", "known_error": "In our tests of r²SCAN on 200 measured infrared and Raman lines of 41 crystals, half of the frequencies were within 1.6% and nine in ten within 7%, soft ones worst, but no intensity was compared with a measurement."}, "notes": ["By symmetry, the optical modes are 4A2, seen in Raman spectra alone; and 7A1 + 3B1 + 7B2, seen in both Raman and infrared spectra.", "Only a few kinds of bond are examined in naming a mode's motion, so it may also stretch others.", "The lines are at their harmonic, transverse frequencies. Stability away from Γ wasn't calculated. Intensities are areas, averaged over directions and for a mole of the formula as it's written. A relative one has the largest as 100, and is null where symmetry forbids the line. Brackets give the direction of the field that is absorbed. Only the main shares of the kinetic energy are given.", "The values leave out spin–orbit coupling."], "caution": "Some of these results are doubtful; see the notes after them.", "values": {"infrared_active_lines": 17, "strongest_line_cm-1": 161, "its_intensity_km_per_mol": 155, "total_intensity_km_per_mol": 783, "highest_polar_longitudinal_frequency_cm-1": 233, "lines": [{"frequency_cm-1": 15, "symmetry": "A2", "relative_intensity": null, "raman_active": true, "kinetic_energy": "Hg 85%, Se 15%"}, {"frequency_cm-1": 24, "symmetry": "A1 (∥ c)", "relative_intensity": 1, "raman_active": true, "kinetic_energy": "Hg 77%, Se 16%"}, {"frequency_cm-1": 35, "symmetry": "B1 (∥ a)", "relative_intensity": 4, "raman_active": true, "kinetic_energy": "Se 35%, Hg 34%, Zn 31%"}, {"frequency_cm-1": 49, "symmetry": "B2 (∥ b)", "relative_intensity": 2, "raman_active": true, "kinetic_energy": "Hg 65%, Se 20%, Zn 15%"}, {"frequency_cm-1": 59, "symmetry": "A2", "relative_intensity": null, "raman_active": true, "kinetic_energy": "Zn 58%, Se 42%"}, {"frequency_cm-1": 62, "symmetry": "A1 (∥ c)", "relative_intensity": 5, "raman_active": true, "kinetic_energy": "Zn 41%, Se 31%, Hg 28%"}, {"frequency_cm-1": 97, "symmetry": "B2 (∥ b)", "relative_intensity": 17, "raman_active": true, "kinetic_energy": "Hg 59%, Se 25%, Zn 16%"}, {"frequency_cm-1": 119, "symmetry": "A1 (∥ c)", "relative_intensity": 3, "raman_active": true, "kinetic_energy": "Zn 41%, Se 36%, Hg 22%"}, {"frequency_cm-1": 140, "symmetry": "B1 (∥ a)", "relative_intensity": 89, "raman_active": true, "kinetic_energy": "Se 78%, Hg 19%"}, {"frequency_cm-1": 155, "symmetry": "B2 (∥ b)", "relative_intensity": 2, "raman_active": true, "kinetic_energy": "Zn 47%, Se 35%, Hg 18%"}, {"frequency_cm-1": 157, "symmetry": "A2", "relative_intensity": null, "raman_active": true, "kinetic_energy": "Se 83%"}, {"frequency_cm-1": 161, "symmetry": "A1 (∥ c)", "relative_intensity": 100, "raman_active": true, "kinetic_energy": "Se 72%, Zn 16%"}, {"frequency_cm-1": 163, "symmetry": "B2 (∥ b)", "relative_intensity": 68, "raman_active": true, "kinetic_energy": "Se 83%"}, {"frequency_cm-1": 168, "symmetry": "A1 (∥ c)", "relative_intensity": 8, "raman_active": true, "kinetic_energy": "Se 87%"}, {"frequency_cm-1": 182, "symmetry": "B2 (∥ b)", "relative_intensity": 20, "raman_active": true, "kinetic_energy": "Se 89%"}, {"frequency_cm-1": 198, "symmetry": "B1 (∥ a)", "relative_intensity": 72, "raman_active": true, "kinetic_energy": "Zn 50%, Se 49%", "motion": "stretches Zn–Se"}, {"frequency_cm-1": 202, "symmetry": "A2", "relative_intensity": null, "raman_active": true, "kinetic_energy": "Se 61%, Zn 39%", "motion": "stretches Zn–Se"}, {"frequency_cm-1": 202, "symmetry": "B2 (∥ b)", "relative_intensity": 53, "raman_active": true, "kinetic_energy": "Se 56%, Zn 44%", "motion": "stretches Zn–Se"}, {"frequency_cm-1": 210, "symmetry": "A1 (∥ c)", "relative_intensity": 15, "raman_active": true, "kinetic_energy": "Se 63%, Zn 37%", "motion": "stretches Zn–Se"}, {"frequency_cm-1": 215, "symmetry": "B2 (∥ b)", "relative_intensity": 13, "raman_active": true, "kinetic_energy": "Se 56%, Zn 43%", "motion": "stretches Zn–Se"}, {"frequency_cm-1": 220, "symmetry": "A1 (∥ c)", "relative_intensity": 33, "raman_active": true, "kinetic_energy": "Se 58%, Zn 41%", "motion": "stretches Zn–Se"}]}, "structure": {"cell": {"a": 4.133, "b": 8.349, "c": 5.893}, "sites": [["Hg", "2a", 0, 0.1431, 0], ["Zn", "2a", 0, 0.6184, 0.0017], ["Se", "2a", 0, 0.3952, 0.7301], ["Se", "2a", 0, 0.864, 0.7813]], "relaxed_in": "r²SCAN+rVV10", "starting_structure": "a calculated one from the Alexandria database"}, "ground_state": {"method": "r²SCAN+rVV10", "program": "dft", "energy_above_hull_meV_per_atom": 24, "magnetic_order": "none"}, "notes_on_the_results": {"notes": ["The second strongest line, at 140 cm⁻¹, is 89% as strong as the strongest, so a small error could make them change places.", "The Born charges, as means over directions and each element's atoms, are 2.76 for Hg, 2.19 for Zn and −2.48 for Se.", "The lowest vibration at Γ, at 15 cm⁻¹, is too near zero to tell whether the crystal would distort.", "The remaining notes are on the crystal's structure and ground state.", "Another structure of this formula, one from Alexandria in space group I-42d, lies 7 meV per atom below the crystal.", "In r²SCAN+rVV10, a gap as narrow as this crystal's is often half the real one, or less."]}, "run_times": {"this_property": ["r²SCAN+rVV10 finite-difference Γ-point phonons with their ground state (8 atoms, 210 k-points): 90 s on 16 vCPUs (AMD EPYC).", "r²SCAN DFPT permittivity and Born charges with their ground state (8 atoms, 210 k-points, further k-points of its own for the field's response): 68 s on 16 vCPUs (AMD EPYC).", "Together these used 42 vCPU-minutes."]}}